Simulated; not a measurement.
{"series": "Ions by the loss of Cl from WCl₄₋ₙBrₙ, in the gas", "what_changes": "the number of Cl ligands that Br replaces, n", "about": "These values are gathered from the members' own records, and the series may have further members that aren't given here. A pair of members is compared in the methods that have both. The methods disagree on it if two put it in opposite orders, each by more than any stated margin, and it's otherwise too close to tell if one is within that margin. Signs are counted likewise. A percentage is null where the mean size is within the margin. Agreement between methods doesn't show that they're right.", "quantities": [{"quantity": "the threshold at 0 K of dissociative attachment, with the electron on what is lost, in eV", "methods_and_checks": ["A threshold is the least energy that an electron has to bring for the parts at rest, with no barrier or resonance calculated, and a negative one means that the step gives out energy. Single points in PySCF, in a triple-zeta basis with diffuse functions (quadruple zeta for CCSD(T)), on ωB97X-D3(BJ) structures, with a shared spin–orbit shift and, unless the value is vertical, zero-point energy. A member may never have been made. Each ion has the lowest form that any start reached. Other isomers weren't searched for, and may lie lower. Thresholds of attachment aren't checked against measurements."], "members": [{"member": "e⁻ + WCl4 → WCl3 + Cl⁻", "ωB97M-V": 0.21, "PBE0-D3(BJ)": 0.32, "r²SCAN-D4": 0.45, "B2GP-PLYP-D3(BJ)": 0.4, "CCSD(T)": 0.21}, {"member": "e⁻ + WCl3Br → WCl2Br + Cl⁻", "ωB97M-V": 0.23, "PBE0-D3(BJ)": 0.35, "r²SCAN-D4": 0.47, "B2GP-PLYP-D3(BJ)": 0.44, "CCSD(T)": 0.23}, {"member": "e⁻ + WCl2Br2 → WClBr2 + Cl⁻", "ωB97M-V": 0.24, "PBE0-D3(BJ)": 0.37, "r²SCAN-D4": 0.49, "B2GP-PLYP-D3(BJ)": 0.47, "CCSD(T)": 0.25}, {"member": "e⁻ + WClBr3 → WBr3 + Cl⁻", "ωB97M-V": 0.26, "PBE0-D3(BJ)": 0.38, "r²SCAN-D4": 0.51, "B2GP-PLYP-D3(BJ)": 0.5, "CCSD(T)": 0.27}], "agreement": {"margin": 0.05, "all methods": {"on_each_member's_sign": {"agree": 4, "disagree": 0}, "on_each_pair's_order": {"agree": 0, "disagree": 0, "too_close_to_tell": 6}}, "PBE0-D3(BJ) against ωB97M-V": {"on_each_member's_sign": {"agree": 4, "disagree": 0}, "on_each_pair's_order": {"agree": 0, "disagree": 0, "too_close_to_tell": 6}, "mean_difference": 0.12, "mean_absolute_difference_as_percent_of_the_mean_size": 51.1, "mean_absolute_difference_in_changes_between_members_as_percent_of_their_mean_size": null}, "r²SCAN-D4 against ωB97M-V": {"on_each_member's_sign": {"agree": 4, "disagree": 0}, "on_each_pair's_order": {"agree": 0, "disagree": 0, "too_close_to_tell": 6}, "mean_difference": 0.245, "mean_absolute_difference_as_percent_of_the_mean_size": 104.3, "mean_absolute_difference_in_changes_between_members_as_percent_of_their_mean_size": null}, "B2GP-PLYP-D3(BJ) against ωB97M-V": {"on_each_member's_sign": {"agree": 4, "disagree": 0}, "on_each_pair's_order": {"agree": 0, "disagree": 0, "too_close_to_tell": 6}, "mean_difference": 0.217, "mean_absolute_difference_as_percent_of_the_mean_size": 92.6, "mean_absolute_difference_in_changes_between_members_as_percent_of_their_mean_size": null}, "CCSD(T) against ωB97M-V": {"on_each_member's_sign": {"agree": 4, "disagree": 0}, "on_each_pair's_order": {"agree": 0, "disagree": 0, "too_close_to_tell": 6}, "mean_difference": 0.005, "mean_absolute_difference_as_percent_of_the_mean_size": 2.1, "mean_absolute_difference_in_changes_between_members_as_percent_of_their_mean_size": null}}}, {"quantity": "the threshold at 0 K of dissociative ionisation, in eV", "methods_and_checks": ["A threshold is the least energy that an electron has to bring for the parts at rest, with no barrier or resonance calculated, and a negative one means that the step gives out energy. Single points in PySCF, in a triple-zeta basis with diffuse functions (quadruple zeta for CCSD(T)), on ωB97X-D3(BJ) structures, with a shared spin–orbit shift and, unless the value is vertical, zero-point energy. A member may never have been made. Each ion has the lowest form that any start reached. Other isomers weren't searched for, and may lie lower. The check that follows covers only the members that are marked as within it. On 16 measured thresholds of dissociative ionisation (of halomethanes, three hydrides and three carbonyls), ωB97M-V is off by a mean of 0.25 eV (2.1%), which passes the limit of 3% that was set beforehand, as do its trends."], "members": [{"member": "e⁻ + WCl4 → WCl3⁺ + Cl + 2 e⁻", "note": "The singlet of WCl3⁺ lies too close to its triplet to be sure of its spin.", "ωB97M-V": 12.11, "PBE0-D3(BJ)": 12.07, "r²SCAN-D4": 12.09, "B2GP-PLYP-D3(BJ)": 12.05, "CCSD(T)": 11.99}, {"member": "e⁻ + WCl3Br → WCl2Br⁺ + Cl + 2 e⁻", "note": "The singlet of WCl2Br⁺ lies too close to its triplet to be sure of its spin.", "ωB97M-V": 12.04, "PBE0-D3(BJ)": 11.99, "r²SCAN-D4": 12.01, "B2GP-PLYP-D3(BJ)": 11.96, "CCSD(T)": 11.91}, {"member": "e⁻ + WCl2Br2 → WClBr2⁺ + Cl + 2 e⁻", "note": "The singlet of WClBr2⁺ lies too close to its triplet to be sure of its spin.", "ωB97M-V": 11.98, "PBE0-D3(BJ)": 11.92, "r²SCAN-D4": 11.93, "B2GP-PLYP-D3(BJ)": 11.89, "CCSD(T)": 11.84}, {"member": "e⁻ + WClBr3 → WBr3⁺ + Cl + 2 e⁻", "note": "The singlet of WBr3⁺ lies too close to its triplet to be sure of its spin.", "ωB97M-V": 11.94, "PBE0-D3(BJ)": 11.86, "r²SCAN-D4": 11.87, "B2GP-PLYP-D3(BJ)": 11.83, "CCSD(T)": 11.78}], "agreement": {"margin": 0.05, "all methods": {"on_each_member's_sign": {"agree": 4, "disagree": 0}, "on_each_pair's_order": {"agree": 5, "disagree": 0, "too_close_to_tell": 1}}, "PBE0-D3(BJ) against ωB97M-V": {"on_each_member's_sign": {"agree": 4, "disagree": 0}, "on_each_pair's_order": {"agree": 5, "disagree": 0, "too_close_to_tell": 1}, "mean_difference": -0.0575, "mean_absolute_difference_as_percent_of_the_mean_size": 0.5, "mean_absolute_difference_in_changes_between_members_as_percent_of_their_mean_size": 22.8}, "r²SCAN-D4 against ωB97M-V": {"on_each_member's_sign": {"agree": 4, "disagree": 0}, "on_each_pair's_order": {"agree": 5, "disagree": 0, "too_close_to_tell": 1}, "mean_difference": -0.0425, "mean_absolute_difference_as_percent_of_the_mean_size": 0.4, "mean_absolute_difference_in_changes_between_members_as_percent_of_their_mean_size": 29.8}, "B2GP-PLYP-D3(BJ) against ωB97M-V": {"on_each_member's_sign": {"agree": 4, "disagree": 0}, "on_each_pair's_order": {"agree": 5, "disagree": 0, "too_close_to_tell": 1}, "mean_difference": -0.085, "mean_absolute_difference_as_percent_of_the_mean_size": 0.7, "mean_absolute_difference_in_changes_between_members_as_percent_of_their_mean_size": 28.1}, "CCSD(T) against ωB97M-V": {"on_each_member's_sign": {"agree": 4, "disagree": 0}, "on_each_pair's_order": {"agree": 5, "disagree": 0, "too_close_to_tell": 1}, "mean_difference": -0.137, "mean_absolute_difference_as_percent_of_the_mean_size": 1.1, "mean_absolute_difference_in_changes_between_members_as_percent_of_their_mean_size": 22.8}}}, {"quantity": "the threshold at 0 K of dissociative attachment, with the electron on what remains, in eV", "methods_and_checks": ["A threshold is the least energy that an electron has to bring for the parts at rest, with no barrier or resonance calculated, and a negative one means that the step gives out energy. Single points in PySCF, in a triple-zeta basis with diffuse functions (quadruple zeta for CCSD(T)), on ωB97X-D3(BJ) structures, with a shared spin–orbit shift and, unless the value is vertical, zero-point energy. A member may never have been made. Each ion has the lowest form that any start reached. Other isomers weren't searched for, and may lie lower. Thresholds of attachment aren't checked against measurements."], "members": [{"member": "e⁻ + WCl4 → WCl3⁻ + Cl", "ωB97M-V": 1.96, "PBE0-D3(BJ)": 2.06, "r²SCAN-D4": 2.29, "B2GP-PLYP-D3(BJ)": 2.17, "CCSD(T)": 1.88}, {"member": "e⁻ + WCl3Br → WCl2Br⁻ + Cl", "ωB97M-V": 1.87, "PBE0-D3(BJ)": 1.99, "r²SCAN-D4": 2.23, "B2GP-PLYP-D3(BJ)": 2.12, "CCSD(T)": 1.81}, {"member": "e⁻ + WCl2Br2 → WClBr2⁻ + Cl", "ωB97M-V": 1.79, "PBE0-D3(BJ)": 1.93, "r²SCAN-D4": 2.17, "B2GP-PLYP-D3(BJ)": 2.08, "CCSD(T)": 1.75}, {"member": "e⁻ + WClBr3 → WBr3⁻ + Cl", "ωB97M-V": 1.73, "PBE0-D3(BJ)": 1.88, "r²SCAN-D4": 2.13, "B2GP-PLYP-D3(BJ)": 2.06, "CCSD(T)": 1.7}], "agreement": {"margin": 0.05, "all methods": {"on_each_member's_sign": {"agree": 4, "disagree": 0}, "on_each_pair's_order": {"agree": 3, "disagree": 0, "too_close_to_tell": 3}}, "PBE0-D3(BJ) against ωB97M-V": {"on_each_member's_sign": {"agree": 4, "disagree": 0}, "on_each_pair's_order": {"agree": 5, "disagree": 0, "too_close_to_tell": 1}, "mean_difference": 0.127, "mean_absolute_difference_as_percent_of_the_mean_size": 6.9, "mean_absolute_difference_in_changes_between_members_as_percent_of_their_mean_size": 22.1}, "r²SCAN-D4 against ωB97M-V": {"on_each_member's_sign": {"agree": 4, "disagree": 0}, "on_each_pair's_order": {"agree": 5, "disagree": 0, "too_close_to_tell": 1}, "mean_difference": 0.367, "mean_absolute_difference_as_percent_of_the_mean_size": 20.0, "mean_absolute_difference_in_changes_between_members_as_percent_of_their_mean_size": 29.9}, "B2GP-PLYP-D3(BJ) against ωB97M-V": {"on_each_member's_sign": {"agree": 4, "disagree": 0}, "on_each_pair's_order": {"agree": 3, "disagree": 0, "too_close_to_tell": 3}, "mean_difference": 0.27, "mean_absolute_difference_as_percent_of_the_mean_size": 14.7, "mean_absolute_difference_in_changes_between_members_as_percent_of_their_mean_size": 51.9}, "CCSD(T) against ωB97M-V": {"on_each_member's_sign": {"agree": 4, "disagree": 0}, "on_each_pair's_order": {"agree": 5, "disagree": 0, "too_close_to_tell": 1}, "mean_difference": -0.0525, "mean_absolute_difference_as_percent_of_the_mean_size": 2.9, "mean_absolute_difference_in_changes_between_members_as_percent_of_their_mean_size": 22.1}}}]}